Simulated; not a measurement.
{"formula": "Cs2HgZn2Se4", "space_group": "C2/m", "property": "refractive index and optical absorption", "method": {"name": "r²SCAN+rVV10 by independent particles, moved to HSE06's gap, without excitons, local fields, phonons or spin–orbit coupling", "program": "dft", "known_error": "In our tests on 54 crystals with direct gaps over 1.2 eV, it missed the refractive index measured below the gap by 3% on average, while Abbe numbers were about a quarter too high, and absorption near the edge was often only half the measured."}, "notes": ["If p, d or f levels of Hg form a band edge, spin–orbit coupling mixes them, which can brighten a weak or forbidden transition, though not one that parity forbids, and can shrink the spread between polarisations.", "The onsets share the error of HSE06's gap. In our tests on 150 semiconductors to which it gave 1 to 4 eV, HSE06 missed the measured gap by 0.3 eV on average, and was up to about 1 eV too narrow in ionic ones.", "The remaining notes are on the crystal's structure and ground state.", "The gap in r²SCAN+rVV10 is typically 20 to 30% too narrow, by our tests."], "caution": "Some of these results are doubtful; see the notes after them.", "structure": {"cell": {"a": 16.893, "b": 4.069, "c": 8.004, "beta": 108.31}, "sites": [["Cs", "4i", 0.1252, 0, 0.5277], ["Hg", "2a", 0, 0, 0], ["Zn", "4i", 0.3253, 0, 0.0149], ["Se", "4i", 0.2149, 0, 0.172], ["Se", "4i", 0.4692, 0, 0.2075]], "relaxed_in": "r²SCAN+rVV10", "starting_structure": "a calculated one from the Alexandria database"}, "values": {"refractive_index_at_long_wavelengths": 2.4, "electronic_permittivity": 5.76, "refractive_index_at_589_nm": 2.61, "refractive_index_at_589_nm_by_polarisation": {"at 50° from a": 2.44, "at 31° from c": 2.68, "along b": 2.71}, "birefringence_at_long_wavelengths": 0.195, "birefringence_at_589_nm": 0.269, "abbe_number": null, "onset_of_direct_absorption_at_1_per_μm_eV": 2.5, "onset_above_band_gap_eV": 0.81, "onset_of_direct_absorption_at_10_per_μm_eV": 3.32, "direct_absorption_at_589_nm_per_μm": 0.25, "efficiency_of_an_ideal_solar_cell_0.5_μm_thick_by_direct_absorption_percent": 10.8}, "ground_state": {"method": "r²SCAN+rVV10", "program": "dft", "energy_above_hull_meV_per_atom": 51, "magnetic_order": "none"}, "notes_on_the_results": {"notes": ["Every transition is moved up by 0.41 eV, which makes the least direct gap 1.71 eV, as in HSE06. That is also its band gap, to within 0.02 eV.", "The transition across r²SCAN+rVV10's least direct gap, at Γ, is forbidden or nearly so: its Kane energy 2|p|²/m is under 0.01 eV. The first transition at that point whose mean Kane energy is 1 eV or more lies 0.76 eV higher.", "Direct absorption that is under 1 per μm, but can still matter in a thick piece, begins at the least direct gap of 1.71 eV.", "Some polarisation reaches 1 per μm at 2.32 eV, and at 2.64 eV all of them do, a spread of 0.32 eV. The first polarisation lies at 36° from c and the last at 45° from a, 81° apart.", "Up to 9 eV, the mean ε₂, smoothed by 0.1 eV, has a peak of 9.5 at 5.0 eV.", "Light of 589 nm lies above the direct gap, so the index there is the real part of a complex one, which we haven't tested and which can change fast with the wavelength. The mean index rises by 0.2295 from 656 to 486 nm, for an Abbe number of 7.0, which doesn't count, since the crystal absorbs at or near those wavelengths.", "Sunlight (AM1.5G) offers 22.7 mA/cm² above the band gap of 1.69 eV, of which a film 500 nm thick on a mirror, with no reflection at its front, absorbs 8.6. With only the radiative loss of a perfect absorber with that gap, a film's efficiency would be 10.8%."]}, "run_times": {"this_property": ["HSE06 single point with band energies, 2 runs (9 atoms, 80 k-points): 32 s (bands at 6 k-points) and 33 s (bands at 1 k-point) on 16 vCPUs (Intel Xeon).", "r²SCAN+rVV10 single point with independent-particle optics (9 atoms, 80 k-points, 110 bands, k·p interpolation between the k-points): 1.7 min on 4 vCPUs (Intel Xeon).", "r²SCAN+rVV10 single point with independent-particle optics (9 atoms, 80 k-points, 1 k-point for the optics, 15 empty bands): 82 s on 4 vCPUs (Intel Xeon).", "Together these used 29 vCPU-minutes."]}}